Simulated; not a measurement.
{"formula": "BaYAgTe2Se", "space_group": "C2/m", "property": "spin–orbit splittings at the band edges", "method": {"name": "r²SCAN with spin–orbit coupling", "program": "dft", "known_error": "In our tests on 11 semiconductors with no atom heavier than tellurium, r²SCAN's split-off energies were typically 5% under the measured ones (in Carrier and Wei, arXiv:cond-mat/0403409), while its gaps are usually too narrow, and its spin splittings have had only one test against measurement (Sakano et al., arXiv:1205.3005)."}, "notes": ["The bands, and so the gap, were made self-consistent with spin–orbit coupling, with no atom moved.", "The crystal has an inversion, which with time reversal keeps every level twofold, so no band's spins are split.", "Coordinates of k are in the reciprocal axes of the conventional cell.", "The remaining notes are on the crystal's structure and ground state.", "r²SCAN+rVV10 puts Cu's and Ag's filled d levels too high, so such a compound's gap is typically 0.6 to 1.1 eV too narrow, and can close.", "With spin–orbit coupling a gap in r²SCAN+rVV10 is usually too narrow, so it needn't be nearer the real one than the gap without."], "values": {"r²SCAN_gap_without_the_coupling_eV": 1.02, "r²SCAN_gap_with_the_coupling_eV": 0.85, "valence_top_at": "Γ", "conduction_bottom_at": "zone-boundary point k = (1, 0, 0)", "valence_split_off_energy_eV": 0.66, "valence_spin_splitting_meV": 0, "valence_spin_splitting_coefficient_α_eV_Å": 0, "conduction_spin_splitting_meV": 0, "conduction_spin_splitting_coefficient_α_eV_Å": 0}, "structure": {"cell": {"a": 14.699, "b": 4.381, "c": 11.393, "beta": 94.04}, "sites": [["Ag", "4i", 0.4698, 0, 0.2499], ["Ba", "4i", 0.2372, 0, 0.7884], ["Y", "2a", 0, 0, 0], ["Y", "2c", 0, 0, 0.5], ["Te", "4i", 0.0862, 0, 0.2557], ["Te", "4i", 0.3571, 0, 0.4322], ["Se", "4i", 0.3723, 0, 0.0425]], "relaxed_in": "r²SCAN+rVV10", "starting_structure": "a calculated one from the Open Quantum Materials Database"}, "ground_state": {"method": "r²SCAN+rVV10", "program": "dft", "energy_above_hull_meV_per_atom": 30, "magnetic_order": "none"}, "notes_on_the_results": {"notes": ["Without the coupling, the valence edge at Γ has three levels within 286 meV. With it, the second pair of levels there lies 194 meV lower than the first, and the third 786 meV lower. That fits one threefold level which the crystal field has split, with a split-off energy of 659 meV, though the levels' orbitals weren't examined.", "Without the coupling, the conduction edge isn't a threefold level that lies clear of the other bands, so it gets no split-off energy."]}, "run_times": {"this_property": ["r²SCAN single point, 2 runs (12 atoms): 11 s (24 k-points) and 19 s (108 k-points) on 4 vCPUs (AMD EPYC).", "r²SCAN single point with band energies (12 atoms, 24 k-points, bands at 63 k-points): 13 s on 16 vCPUs (AMD EPYC).", "r²SCAN single point with band energies (12 atoms, 24 k-points, bands at 10 k-points): 14 s on 4 vCPUs (AMD EPYC).", "r²SCAN+SOC single point with band energies (12 atoms, 24 k-points, with a search for the band edges over many further k-points): 19 s on 16 vCPUs (AMD EPYC).", "Together these used 11 vCPU-minutes."]}}